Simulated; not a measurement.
{"formula": "Rb3Y3PuO8", "space_group": "R-3m", "property": "relaxed structure and formation energy", "method": {"name": "r²SCAN+U (U = 1 eV on Pu)", "program": "dft", "known_error": "On 18 oxides and halides of Np and Pu in our tests, each left out of the fit of its elements' energies, it missed measured formation enthalpies by 0.04 eV per atom on average, but, partly against estimated enthalpies, it put some halides 0.05 to 0.27 too low."}, "notes": ["A learned potential took the relaxation's first steps, and DFT finished it. No distortion of lower symmetry was looked for, except any that an order of spins or orbitals brings, so the crystal may be unstable against one.", "The values with spin–orbit coupling rest on a further run, with no atom moved and the spins started along c. All the others leave it out.", "The hull is built from a list of measured and predicted phases of these elements, in the same method. Most of those were relaxed by a learned potential and then loosely by DFT, which in a few left the potential's cell as it was.", "The energies of the metals with a U, and of O₂, F₂ and Cl₂, each have a shift that is fitted to measured formation enthalpies.", "The density takes Pu's mass number as 244.", "A label such as O1 counts that element's sites, in the structure's order.", "The formation energy is relative to bcc Rb, hcp Y (ferromagnetic in r²SCAN, unlike the real metal; the moments lower that metal by about 40 meV per Y atom), Pu's fitted energy and O₂'s fitted energy.", "Our list of phases has no other structure of this formula, so none was compared.", "The moments on plutonium are the spins alone, without the orbital moment, which opposes the spin and is usually as large or larger. The real moments on plutonium, and their order, may be quite different, or they may vanish.", "Plutonium has no stable isotope, so this crystal is radioactive.", "The formation energy isn't corrected for spin–orbit coupling.", "In our tests on NpO₂ and PuO₂, the gap in r²SCAN+U was 0.9 to 1.4 eV too narrow (against the measured gaps in McCleskey et al., J. Appl. Phys. 113, 013515, 2013).", "With spin–orbit coupling a gap in r²SCAN+U is usually too narrow, so it needn't be nearer the real one than the gap without.", "r²SCAN+U can choose the wrong magnetic order, or give one to a crystal that really has none."], "caution": "Some of these results are doubtful; see the notes after them.", "values": {"formation_energy_eV_per_atom": -3.114, "energy_above_hull_meV_per_atom": 33, "band_gap_eV": 1.92, "gap_is_direct": false, "least_direct_gap_eV": 2.06, "density_g_per_cm3": 5.38, "volume_Å3_per_atom": 18.43, "magnetic_order": "ferromagnetic", "kind_of_order_is_decided_in_this_method": false, "net_moment_μB_per_formula_unit": 4.0, "band_gap_with_spin_orbit_eV": 1.74, "dimensions_of_bonding": 3, "is_polar": false, "nearest_neighbours_Å": {"Pu–O": 2.25, "Y–O": 2.31, "Rb–O": 2.95}, "neighbours": {"Rb": "6 O (2 at 2.95 and 4 at 2.97 Å)", "Y": "6 O at 2.31 Å [YO₆ octahedron, angles 79 to 101°]", "Pu": "6 O at 2.25 Å [PuO₆ octahedron, angles 81 to 99°]", "O1": "3 Y at 2.31 Å and 3 Rb at 2.95 Å", "O2": "1 Pu at 2.25 Å, 2 Y at 2.31 Å and 2 Rb at 2.97 Å"}, "shortest_distances_of_other_pairs_Å": {"Rb–Rb": 3.48, "Y–Y": 3.48, "Y–Pu": 3.48, "Rb–Y": 3.86, "Rb–Pu": 3.86}, "lowest_mixture_of_other_formulas": [{"formula": "RbYO2", "space_group": "P6_3/mmc", "share_of_atoms": 0.8, "formation_energy_eV_per_atom": -3.031, "structure_is_by_analogy": true}, {"formula": "PuO2", "space_group": "Fm-3m", "share_of_atoms": 0.2, "formation_energy_eV_per_atom": -3.613, "structure_is_from": "the Materials Project"}], "energy_above_that_mixture_meV_per_atom": 33}, "structure": {"cell": {"a": 6.967, "c": 19.733}, "sites": [["Rb", "9d", 0.5, 0, 0.5], ["Y", "9e", 0.5, 0, 0], ["Pu", "3a", 0, 0, 0], ["O", "6c", 0, 0, 0.276], ["O", "18h", 0.163, 0.837, 0.055]], "relaxed_in": "r²SCAN+U (U = 1 eV on Pu)", "before_relaxation": {"source": "a calculated one from the Alexandria database", "space_group": "R-3m", "cell": {"a": 7, "c": 19.953}, "sites": [["Rb", "9d", 0.5, 0, 0.5], ["Y", "9e", 0.5, 0, 0], ["Pu", "3a", 0, 0, 0], ["O", "6c", 0, 0, 0.2765], ["O", "18h", 0.1611, 0.8389, 0.0556]]}}, "notes_on_the_results": {"notes": ["The lowest orders that were compared lie within 1 meV per magnetic atom of each other, so in this method the crystal would order only below about 10 K, if at all, unless other pairs of spins couple more strongly.", "Through its 6 O, Y shares edges with 4 Y and 2 Pu. Through its 6 O, Pu shares edges with 6 Y. That count leaves out Rb.", "The magnetic order is undecided, since the lowest states are too close to rank with confidence.", "Occupations of the f shells' natural orbitals, out of 1 for each spin, with U = 1 eV on Pu: Pu, majority 0.99 × 4, 0.20, 0.12 × 2 and minority 0.15, 0.10 × 2, 0.05, 0.04 × 2, 0.00. These 5f orbitals are found without spin–orbit coupling, which would mix them, so the real states are combinations of them.", "The electrons with a U may settle in several states, and this is the lowest that a search found in this cell.", "The band gap is indirect, from Γ to the zone-boundary point k = (0.5, 0, 0.5). Both edges of the gap belong to the majority spin. The least direct gap within one spin lies at the zone-boundary point k = (0.5, 0, 0.5). Here k is in the reciprocal axes of the conventional cell."]}, "run_times": {"relaxation_and_ground_state": ["The learned potential PET-OMat, first guess at the structure, which DFT may not use (15 atoms): 7 s on 4 vCPUs (AMD EPYC).", "r²SCAN+U single point, 7 runs (spin-polarised): from 20 s (15 atoms, 25 k-points, light settings) to 71 s (15 atoms, 50 k-points) on 4 vCPUs (Intel Xeon), summing to 4.5 min.", "r²SCAN+U single point, 4 runs (spin-polarised): from 16 s (30 atoms, 81 k-points) to 30 s (15 atoms, 162 k-points) on 16 vCPUs, summing to 1.7 min.", "r²SCAN+U search for the lowest filling of the orbitals, 2 runs (15 atoms, 16 k-points, spin-polarised, light settings): 14 to 68 s each on 4 vCPUs (Intel Xeon).", "r²SCAN+U relaxation (15 atoms, 50 k-points, spin-polarised, 6 steps): 61 s on 16 vCPUs (Intel Xeon).", "r²SCAN+U single point with band energies, 2 runs (15 atoms, 162 k-points, spin-polarised): 9 s (bands at 8 k-points) and 51 s (bands at 33 k-points) on 16 vCPUs.", "r²SCAN+U single point with band energies (15 atoms, 25 k-points, bands at 10 k-points, spin-polarised): 63 s on 4 vCPUs (Intel Xeon).", "r²SCAN+U+SOC single point with band energies, 2 runs (15 atoms, 25 k-points): 25 s (bands at 10 k-points) and 4.4 min (with a search for the band edges over many further k-points) on 16 vCPUs.", "Together these used 2.8 vCPU-hours."]}}